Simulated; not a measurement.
{"formula": "Tl10Hg3Cl16", "space_group": "I4/m", "property": "effective masses", "method": {"name": "r²SCAN+rVV10 without spin–orbit coupling or phonons, as the bare bands' conductivity masses, averaged over each edge's carriers at 300 K", "program": "The DFT code and BoltzTraP2 26.3.1", "known_error": "In our tests against HSE06 with spin–orbit coupling, r²SCAN's mean masses were 8% off for the electrons of 12 semiconductors and 13% off for the holes of nine, which were mostly too light."}, "notes": ["A carrier's mass is the harmonic mean over directions.", "The distance to the next band is the least at one k-point, among the states within 0.1 eV of the edge.", "Spin–orbit coupling on its heavy atoms can change the masses markedly.", "Spin–orbit coupling splits a degenerate valence top, and can make the holes' density-of-states mass lighter.", "Coordinates of k are in the reciprocal axes of the conventional cell.", "The remaining notes are on the crystal's structure and ground state.", "Without spin–orbit coupling, the gap in r²SCAN+rVV10 of a halide of Tl or Pb is typically about 10% too narrow."], "structure": {"cell": {"a": 8.306, "c": 23.699}, "sites": [["Tl", "4e", 0, 0, 0.2632], ["Tl", "16i", 0.1326, 0.3363, 0.4105], ["Hg", "2a", 0, 0, 0], ["Hg", "4d", 0, 0.5, 0.25], ["Cl", "4e", 0, 0, 0.1002], ["Cl", "4e", 0, 0, 0.3993], ["Cl", "8h", 0.1512, 0.3257, 0], ["Cl", "16i", 0.173, 0.665, 0.3148]], "relaxed_in": "r²SCAN+rVV10", "starting_structure": "a calculated one from the Materials Project"}, "values": {"electron_mass_mₑ": 1.2, "electron_masses_by_direction_mₑ": {"in the ab plane": 1.8, "along c": 0.75}, "electron_density_of_states_mass_mₑ": 1.4, "effective_density_of_conduction_states_at_300_K_per_cm3": 4e+19, "conduction_bottom_at": "Γ", "distance_to_the_next_conduction_band_eV": 0.16, "hole_mass_mₑ": 2.8, "hole_masses_by_direction_mₑ": {"in the ab plane": 2.1, "along c": 7.9}, "hole_density_of_states_mass_mₑ": 5.3, "effective_density_of_valence_states_at_300_K_per_cm3": 3e+20, "valence_top_at": "zone-boundary point k = (0, 0, 1)", "distance_to_the_next_valence_band_eV": 0.0}, "ground_state": {"method": "r²SCAN+rVV10", "program": "dft", "energy_above_hull_meV_per_atom": 9, "magnetic_order": "none"}, "notes_on_the_results": {"notes": ["Two bands meet at the valence top, to within 5 meV."]}, "run_times": {"this_property": ["r²SCAN+rVV10 single point with band energies, 6 runs (29 atoms, 16 k-points): from 12 s (bands at 14 k-points) to 2.8 min (bands at 320 k-points) on 16 vCPUs (AMD EPYC), summing to 8.6 min.", "BoltzTraP2, band interpolation and Boltzmann transport (29 atoms, 9 bands, 451 irreducible k-points): 7 s on 4 vCPUs (Intel Xeon).", "Together these used 2.3 vCPU-hours."]}}